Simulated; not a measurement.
{"formula": "BaSr2NbO5", "space_group": "Immm", "property": "band gap", "method": {"name": "HSE06, without phonons or spin–orbit coupling", "program": "dft", "known_error": "In our tests HSE06 left no gap in two magnets that are measured to have one of about 1 eV or more."}, "notes": ["The calculation keeps the crystal's symmetry, so it could miss a gap that needs orbitals or charges to order, or atoms to pair.", "Spin–orbit coupling, which is left out, can open a gap in a partly filled 4d or 5d shell.", "An atomic sphere holds only a third to three quarters of a 4d or 5d ion's spin.", "The remaining notes are on the crystal's structure and ground state.", "Without a U, r²SCAN can turn an insulating oxide or halide with moments into a metal.", "r²SCAN can give a metal moments that are too large, or that the real one lacks, and can choose the wrong order."], "caution": "The crystal's structure or ground state is in some doubt; see the notes after the results.", "values": {"band_gap_eV": 0.0, "sizes_of_the_largest_moments_within_atomic_spheres_μB": {"Nb": 0.41}}, "structure": {"cell": {"a": 3.997, "b": 6.041, "c": 11.879}, "sites": [["Ba", "2a", 0, 0, 0], ["Sr", "4j", 0.5, 0, 0.2844], ["Nb", "2c", 0.5, 0.5, 0], ["O", "2d", 0.5, 0, 0.5], ["O", "8l", 0, 0.2348, 0.3732]], "relaxed_in": "r²SCAN", "starting_structure": "a calculated one from the Alexandria database"}, "ground_state": {"method": "r²SCAN", "program": "dft", "energy_above_hull_meV_per_atom": 63, "band_gap_eV": 0.0, "magnetic_order": "antiferromagnetic", "kind_of_order_is_decided_in_this_method": false}, "notes_on_the_results": {"notes": ["The remaining notes are on the crystal's structure and ground state.", "The magnetic order is undecided, since the lowest states are too close to rank with confidence."]}, "run_times": {"this_property": ["HSE06 single point with band energies (18 atoms, 64 k-points, bands at 6 k-points, spin-polarised): 2.3 min on 16 vCPUs (Intel Xeon).", "HSE06 single point with band energies (18 atoms, 64 k-points, bands at 6 k-points, spin-polarised): 2.0 min on 32 vCPUs (Intel Xeon).", "PBEsol+U single point (18 atoms, 8 k-points, spin-polarised): 14 s on 4 vCPUs (Intel Xeon).", "PBEsol+U search for the lowest filling of the orbitals (18 atoms, 8 k-points, spin-polarised, light settings): 3.0 min on 4 vCPUs (Intel Xeon).", "PBEsol+U single point, 2 runs (18 atoms, 8 k-points, spin-polarised): 35 to 90 s each on 4 vCPUs (Intel Xeon).", "Together these used 2.0 vCPU-hours."]}}